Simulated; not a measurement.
{"material": "amorphous SiO₂/largely crystalline HfO₂ with an oxide layer of 75% Dy and 25% Ba", "family": "dipole layers between amorphous silica and largely crystalline hafnia", "design": {"dopant": "Dy", "codopant": "Ba", "share": 25}, "added_cations_1e14_per_cm2": {"Ba": 1.81, "Dy": 5.44}, "method": "Learned potentials made this structure. NEP89 quenched the two films, and PET-MAD relaxed them, and then, with every mass set to 25 u, melted the middle of the stack at 5000 K, held it at 3200 K for 4.5 ps, cooled it to 1400 K in 9 ps and then to 100 K, and relaxed it. r²SCAN in our DFT code at 500 eV (PAW, Γ point, dipole correction) then relaxed it for up to 12 steps, towards 0.12 eV/Å. Atoms tagged 0 stayed where the potentials put them, and those tagged 2 moved as one body. The undoped stacks' and crystalline oxides' values were calculated beforehand in our DFT code, with the same PAW files. A threshold shift is the vacuum step of a blank, which is the same stack with a layer of HfO₂, less this stack's. The learned potential is poor for open 4f shells, so it melted Y in place of Dy, and only the DFT relaxation tells the two apart. There Dy is trivalent, with its 4f electrons held in the core, so their levels are left out of the gap.", "check_against_measurements": "This method missed its check: for six elements, differences between mean shifts were 0.32 V off, where 0.25 was allowed and predicting no change gives 0.44. That supports a large change's direction, and not its size. The other quantities are unchecked. No measured shift was compared for Ba. Measured with Dy alone, in other stacks: about −0.25 V from a 1 nm cap, of which an unknown share reached the interface (Van Elshocht et al., Journal of Vacuum Science and Technology B 27, 209, 2009).", "limits": "There is no silicon channel, gate metal or fixed charge, and the layer was put at the interface by hand. The potentials have no explicit long-range electrostatics. PET-MAD's energies favour large dipoles more than r²SCAN's do, so it probably exaggerates differences between layers. The slab's free faces can set its gap. The melt's height is fixed by an assumed volume for each oxide, which the added thickness mostly repeats.", "note": "This is one small glass. Its step scatters from glass to glass by 0.6 to 1.2 V, depending on the layer, so only the mean of many is a prediction. A state's shares are as our DFT code divides it among the atoms, and another division would give other shares.", "caution": "Some of these results are doubtful; see the notes after them.", "zero_of_the_shifts": "The blank only adds HfO₂ to HfO₂, which should shift nothing, yet its vacuum step lies 0.26 ± 0.05 V from that of the stack with no layer, for an unknown cause. So the zero of these shifts is unsure by about that much, and those from the blank were mostly more negative than the measured ones.", "threshold_shift_of_all_cells_V": {"mean": -0.667, "standard_error": 0.075, "cells": 128, "mean_from_the_stack_with_no_layer": -0.402}, "r2SCAN": {"vacuum_step_hafnia_less_silica_eV": -1.396, "slab_gap_eV": 3.841, "highest_filled_state_shares": {"Si": 0.0, "O": 0.94, "Hf": 0.02, "Ba": 0.0, "Dy": 0.04}, "lowest_empty_state_shares": {"Si": 0.0, "O": 0.41, "Hf": 0.58, "Ba": 0.0, "Dy": 0.01}, "threshold_shift_V": -0.148, "largest_force_left_eV_per_angstrom": 0.077, "dopants": {"Ba": {"effective_coordination_number": 5.67, "oxygen_bond_angstrom": 2.775, "share_of_its_oxygens_on_Si": 0.73, "share_of_its_oxygens_on_Hf": 0.27}, "Dy": {"effective_coordination_number": 4.96, "oxygen_bond_angstrom": 2.251, "share_of_its_oxygens_on_Si": 0.38, "share_of_its_oxygens_on_Hf": 0.48}}, "Si_O_Si_bridges": 44, "oxygens_on_one_Si": 8, "O_O_bonds": 0}, "structure_from_the_learned_potentials": {"cell_angstrom": [10.5, 10.5, 29.0], "elements": "Si O Si Si Si O O O O Si O O Si O O O O O Si O O Si O O Si Si O Si O Si O O O O Si O O Si O Si O O O Si Si O Si Si Si O Si O O O Si O O O O O O O O Si O O O O O Si O O Hf O Hf O O O O O O Hf O O O Hf Hf O Hf O O Hf Hf Hf O O Hf O Hf O O Hf Hf Hf O Hf O O O Hf O O Hf Hf Hf O O O O O O Hf O O Hf O O O O O O O O O O Hf O O Hf Hf O O O O O Ba O Dy O O O O O Ba O Dy Dy Dy O O Dy Dy O", "tags": "0000100111000100000111001101100111011011100001101100001110011011110010002212121222122121222221112111211221222211221221211221112222211111121111111111111111111111111", "positions_angstrom": [[8.664, 9.329, 6.145], [10.185, 8.838, 6.084], [7.684, 6.596, 5.998], [7.259, 2.282, 8.424], [8.845, 8.305, 10.932], [2.057, 10.131, 6.066], [5.978, 1.662, 7.63], [2.627, 5.256, 10.745], [3.577, 7.357, 11.859], [2.739, 2.342, 9.043], [9.453, 3.037, 5.151], [3.985, 9.291, 7.541], [4.941, 5.082, 6.171], [10.425, 0.16, 9.503], [10.035, 4.465, 7.4], [1.264, 8.725, 8.13], [8.048, 9.364, 7.665], [1.68, 3.224, 8.197], [7.469, 8.053, 8.464], [3.467, 9.878, 12.503], [3.569, 7.298, 9.291], [2.55, 8.636, 11.961], [6.226, 5.941, 5.655], [8.746, 0.332, 5.534], [5.209, 4.372, 9.113], [3.767, 6.344, 10.583], [8.416, 2.32, 7.308], [9.19, 0.64, 10.452], [4.108, 3.22, 9.242], [5.539, 1.998, 6.084], [4.389, 0.881, 5.814], [0.429, 5.898, 12.213], [10.229, 8.125, 10.109], [8.041, 1.587, 9.733], [3.386, 0.126, 6.855], [2.17, 1.863, 10.43], [0.383, 4.695, 9.891], [2.026, 5.938, 6.018], [8.356, 9.84, 10.918], [4.965, 10.254, 11.701], [6.696, 3.671, 9.094], [6.88, 1.986, 5.161], [7.811, 8.13, 5.397], [4.512, 8.522, 8.842], [0.859, 4.606, 8.314], [9.652, 1.254, 11.882], [10.055, 0.978, 13.553], [1.22, 8.806, 6.508], [1.196, 4.771, 11.334], [5.122, 5.437, 10.376], [9.922, 4.499, 5.771], [8.8, 5.603, 5.376], [1.813, 5.718, 7.619], [5.887, 7.891, 8.324], [0.018, 7.2, 13.052], [1.489, 3.635, 12.429], [6.105, 10.047, 12.841], [4.932, 5.23, 7.775], [3.539, 5.602, 5.553], [1.991, 9.233, 10.565], [1.198, 0.988, 13.703], [0.9, 5.006, 5.255], [4.884, 9.418, 10.242], [0.747, 9.238, 9.544], [7.731, 7.627, 10.005], [9.112, 7.74, 12.399], [4.967, 3.49, 5.86], [1.839, 7.519, 5.765], [1.297, 8.264, 12.924], [8.409, 1.913, 5.737], [7.998, 6.759, 7.612], [3.024, 1.074, 8.099], [6.182, 5.282, 22.323], [7.294, 3.532, 22.033], [4.529, 0.01, 19.674], [10.015, 0.029, 21.835], [0.56, 0.1, 18.22], [7.624, 1.782, 23.847], [4.217, 1.463, 14.507], [4.815, 1.779, 23.799], [10.014, 3.524, 21.831], [3.518, 0.029, 23.422], [3.12, 7.145, 18.101], [2.046, 0.028, 22.03], [7.295, 0.034, 22.033], [1.852, 8.822, 18.372], [0.93, 1.779, 22.312], [3.35, 5.333, 19.883], [0.932, 8.779, 22.315], [2.373, 8.78, 23.844], [2.373, 1.782, 23.838], [8.77, 3.529, 23.42], [0.932, 5.278, 22.313], [9.752, 3.52, 19.624], [8.25, 3.645, 18.082], [8.632, 1.565, 19.371], [6.183, 8.783, 22.321], [3.158, 0.012, 18.016], [9.758, 6.996, 19.672], [4.376, 8.998, 15.546], [4.766, 0.032, 21.839], [4.456, 7.083, 19.732], [1.914, 5.304, 18.323], [8.769, 0.031, 23.422], [7.626, 5.28, 23.849], [1.928, 1.797, 18.35], [10.067, 1.78, 23.791], [4.816, 5.28, 23.797], [2.044, 7.029, 22.031], [6.179, 1.782, 22.322], [8.662, 8.956, 19.44], [5.891, 5.309, 20.194], [3.518, 7.028, 23.423], [3.516, 3.529, 23.422], [9.871, 0.058, 19.784], [10.013, 7.028, 21.831], [4.816, 8.779, 23.794], [5.729, 6.945, 18.045], [2.373, 5.279, 23.843], [7.622, 9.133, 16.411], [5.903, 1.885, 20.099], [8.772, 7.029, 23.423], [7.626, 8.785, 23.848], [0.606, 1.851, 20.172], [4.424, 3.542, 19.77], [3.373, 1.73, 19.892], [4.765, 7.029, 21.838], [10.068, 5.277, 23.788], [4.765, 3.529, 21.839], [2.045, 3.531, 22.026], [10.068, 8.774, 23.791], [6.093, 10.472, 18.331], [3.365, 8.833, 19.926], [5.914, 8.654, 20.144], [2.178, 1.951, 16.36], [7.048, 8.6, 18.256], [0.595, 5.274, 20.12], [7.294, 7.033, 22.038], [6.93, 1.965, 18.237], [7.14, 5.275, 18.593], [0.635, 8.755, 20.156], [8.591, 5.252, 20.014], [6.305, 1.733, 16.343], [2.283, 5.362, 16.353], [8.31, 6.874, 18.097], [7.036, 2.278, 12.608], [5.014, 4.988, 15.485], [4.395, 3.096, 16.156], [4.861, 1.351, 11.49], [5.709, 3.658, 18.165], [1.4, 8.944, 16.355], [10.207, 6.894, 14.586], [0.559, 7.036, 18.177], [0.445, 3.979, 15.083], [9.238, 2.223, 14.171], [5.99, 10.293, 15.131], [2.81, 1.839, 12.411], [2.629, 0.038, 15.394], [3.148, 3.522, 18.166], [9.571, 10.073, 14.208], [4.019, 6.747, 16.08], [9.782, 8.648, 15.786], [0.575, 3.58, 18.122]]}, "structure_after_r2SCAN": {"cell_angstrom": [10.5, 10.5, 29.0], "elements": "Si O Si Si Si O O O O Si O O Si O O O O O Si O O Si O O Si Si O Si O Si O O O O Si O O Si O Si O O O Si Si O Si Si Si O Si O O O Si O O O O O O O O Si O O O O O Si O O Hf O Hf O O O O O O Hf O O O Hf Hf O Hf O O Hf Hf Hf O O Hf O Hf O O Hf Hf Hf O Hf O O O Hf O O Hf Hf Hf O O O O O O Hf O O Hf O O O O O O O O O O Hf O O Hf Hf O O O O O Ba O Dy O O O O O Ba O Dy Dy Dy O O Dy Dy O", "tags": "0000100111000100000111001101100111011011100001101100001110011011110010002212121222122121222221112111211221222211221221211221112222211111121111111111111111111111111", "positions_angstrom": [[8.664, 9.329, 6.145], [10.185, 8.838, 6.084], [7.684, 6.596, 5.998], [7.259, 2.282, 8.424], [8.82, 8.321, 10.901], [2.057, 10.131, 6.066], [5.978, 1.662, 7.63], [2.596, 5.323, 10.795], [3.589, 7.433, 11.854], [2.72, 2.333, 9.039], [9.453, 3.037, 5.151], [3.985, 9.291, 7.541], [4.941, 5.082, 6.171], [10.387, 0.155, 9.424], [10.035, 4.465, 7.4], [1.264, 8.725, 8.13], [8.048, 9.364, 7.665], [1.68, 3.224, 8.197], [7.469, 8.053, 8.464], [3.438, 9.979, 12.418], [3.568, 7.303, 9.294], [2.542, 8.705, 11.93], [6.226, 5.941, 5.655], [8.746, 0.332, 5.534], [5.182, 4.378, 9.119], [3.76, 6.379, 10.606], [8.416, 2.32, 7.308], [9.164, 0.638, 10.376], [4.066, 3.244, 9.252], [5.539, 1.998, 6.084], [4.389, 0.881, 5.814], [0.363, 5.964, 12.214], [10.21, 8.133, 10.095], [7.988, 1.566, 9.7], [3.386, 0.126, 6.855], [2.065, 1.834, 10.37], [0.361, 4.765, 9.869], [2.026, 5.938, 6.018], [8.34, 9.85, 10.863], [4.895, 10.391, 11.582], [6.67, 3.659, 9.116], [6.88, 1.986, 5.161], [7.811, 8.13, 5.397], [4.512, 8.522, 8.842], [0.859, 4.606, 8.314], [9.604, 1.342, 11.745], [9.934, 1.033, 13.395], [1.22, 8.806, 6.508], [1.137, 4.859, 11.313], [5.094, 5.436, 10.391], [9.922, 4.499, 5.771], [8.8, 5.603, 5.376], [1.813, 5.718, 7.619], [5.887, 7.891, 8.324], [-0.023, 7.295, 13.03], [1.358, 3.689, 12.373], [6.061, 10.263, 12.698], [4.932, 5.23, 7.775], [3.539, 5.602, 5.553], [1.965, 9.255, 10.532], [1.071, 1.042, 13.506], [0.9, 5.006, 5.255], [4.864, 9.473, 10.185], [0.721, 9.248, 9.521], [7.711, 7.613, 10.0], [9.057, 7.773, 12.37], [4.967, 3.49, 5.86], [1.839, 7.519, 5.765], [1.294, 8.304, 12.894], [8.409, 1.913, 5.737], [7.998, 6.759, 7.612], [3.024, 1.074, 8.099], [5.732, 5.69, 21.867], [6.844, 3.94, 21.577], [4.136, 0.411, 19.225], [9.565, 0.438, 21.379], [0.167, 0.47, 17.769], [7.175, 2.191, 23.391], [3.989, 1.725, 14.268], [4.366, 2.187, 23.343], [9.564, 3.933, 21.375], [3.068, 0.437, 22.966], [2.706, 7.517, 17.716], [1.596, 0.436, 21.574], [6.846, 0.442, 21.577], [1.475, 9.194, 18.01], [0.481, 2.187, 21.856], [2.934, 5.724, 19.471], [0.482, 9.187, 21.859], [1.924, 9.188, 23.388], [1.923, 2.19, 23.382], [8.32, 3.937, 22.964], [0.482, 5.686, 21.857], [9.336, 3.928, 19.166], [7.857, 4.056, 17.641], [8.239, 1.959, 18.906], [5.733, 9.191, 21.865], [2.763, 0.393, 17.595], [9.322, 7.394, 19.227], [4.144, 9.324, 15.324], [4.316, 0.44, 21.383], [4.052, 7.467, 19.296], [1.53, 5.698, 17.894], [8.32, 0.44, 22.966], [7.177, 5.688, 23.393], [1.525, 2.198, 17.929], [9.618, 2.188, 23.335], [4.367, 5.689, 23.342], [1.594, 7.437, 21.575], [5.73, 2.19, 21.866], [8.246, 9.349, 19.007], [5.473, 5.714, 19.733], [3.069, 7.436, 22.967], [3.066, 3.937, 22.966], [9.464, 0.452, 19.324], [9.563, 7.436, 21.375], [4.366, 9.187, 23.338], [5.318, 7.331, 17.597], [1.923, 5.687, 23.388], [7.343, 9.556, 16.072], [5.485, 2.261, 19.657], [8.322, 7.438, 22.967], [7.176, 9.194, 23.392], [0.18, 2.251, 19.718], [4.018, 3.935, 19.332], [2.961, 2.117, 19.454], [4.315, 7.438, 21.382], [9.618, 5.686, 23.332], [4.315, 3.938, 21.383], [1.595, 3.939, 21.57], [9.618, 9.183, 23.335], [5.665, 10.877, 17.832], [2.968, 9.23, 19.517], [5.498, 9.074, 19.689], [1.852, 2.346, 15.968], [6.636, 8.997, 17.824], [0.161, 5.684, 19.655], [6.844, 7.441, 21.582], [6.557, 2.368, 17.796], [6.726, 5.673, 18.126], [0.207, 9.15, 19.724], [8.157, 5.662, 19.559], [6.063, 2.198, 15.9], [1.976, 5.712, 15.965], [7.906, 7.273, 17.63], [7.0, 2.451, 12.331], [4.71, 5.375, 15.113], [4.068, 3.502, 15.765], [4.76, 1.471, 11.323], [5.307, 4.035, 17.729], [1.134, 9.225, 16.012], [10.087, 7.005, 14.544], [0.111, 7.463, 17.718], [0.136, 4.182, 14.821], [9.084, 2.266, 14.0], [5.737, 10.664, 14.88], [2.72, 1.962, 12.342], [2.406, 0.315, 15.22], [2.737, 3.923, 17.766], [9.453, 10.114, 13.982], [3.689, 7.128, 15.699], [9.507, 8.779, 15.648], [0.172, 3.967, 17.673]]}, "notes_on_the_results": {"known_limit": "Where our DFT code holds a lanthanide's 4f shell in the core, it uses pslibrary's PAW files with an added f projector. That projector was set by agreement with VASP, so a repeat in VASP isn't wholly independent. "}, "run_times": ["melt and quench of 2 cells with the learned potential PET-MAD, 64 runs (163 atoms): 2,041 to 4,757 s each on 4 vCPUs (AMD EPYC, Intel Xeon).", "r²SCAN relaxation in our DFT code, 128 runs (163 atoms): 119 to 1,450 s each on 16 vCPUs (AMD EPYC, Intel Xeon).", "HSE06 single point in our DFT code, 4 runs (163 atoms): 458 to 1,595 s each on 16 vCPUs (AMD EPYC, Intel Xeon)."]}